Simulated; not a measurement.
{"formula": "Sc6P3TeS2", "space_group": "C2/m", "property": "optical response and colour of a metal", "method": {"name": "r²SCAN", "program": "dft", "known_error": "In our tests on 21 metals, its reflectance near 633 nm missed the measured one by 4 percentage points in the median, but by 19 to 28 in copper, TiN and AuAl₂, and in an earlier test by 38 in VN."}, "notes": ["The spectrum is that of independent particles, without local fields or spin–orbit coupling. The free electrons' damping isn't calculated, but taken as 0.1 eV. The transitions between bands are smeared by 0.1 eV, and their lifetimes, which would smooth peaks and dips, are left out.", "A reflectance is a flat surface's at normal incidence, and the colour is that of its mirror reflection in daylight. They and ε are means over polarisations. The film is free-standing and has that mean ε, and the sunlight is AM1.5G. The sphere is far smaller than the wavelength, and a value for a range is a mean over photon energy.", "The lowest plasmon is taken as the first energy at which ε₁ rises through zero with an ε₂ under 2, or under 5 if that zero is sharp. The strongest peak of energy loss can lie far higher. Over 8 eV ε₁ often grazes zero, so the plasmon can be many eV wide, and another zero could have counted. Its energy hasn't been tested against measurement."], "values": {"unscreened_plasma_energy_of_free_electrons_eV": 3.77, "least_unscreened_plasma_energy_over_polarisations_eV": 2.95, "polarisation_of_plasmon_and_onset": "in the direction in which the crystal conducts best", "lowest_plasmon_eV": 18.04, "interband_onset_eV": null, "reflectance_percent": {"450 nm": 32, "550 nm": 28, "633 nm": 26, "650 nm": 26}, "permittivity_at_633_nm": {"ε1": 5.6, "ε2": 5.7}, "interband_ε2": {"0.5 eV": 13, "0.75 eV": 4.2, "1 eV": 4.4, "1.25 eV": 4.7, "1.5 eV": 3.6, "2 eV": 5.6, "3 eV": 8.3, "5 eV": 8.8}, "colour_CIELAB": {"L*": 60, "a*": 0, "b*": -5, "C*": 5}, "sunlight_absorbed_by_an_opaque_piece_percent": 59, "daylight_through_a_10_nm_film_percent": 53, "width_of_hyperbolic_range_eV": 0.0, "absorption_of_a_small_sphere_in_water_um2_per_um3": {"400 to 700 nm": 13, "700 to 1350 nm": 16}, "mean_interband_ε2_from_800_to_2500_nm": 5.0}, "structure": {"cell": {"a": 16.64, "b": 3.789, "c": 7.675, "beta": 104}, "sites": [["Sc", "4i", 0.1651, 0, 0.0898], ["Sc", "4i", 0.1779, 0, 0.5814], ["Sc", "4i", 0.4989, 0, 0.7789], ["P", "2a", 0, 0, 0], ["P", "4i", 0.3357, 0, 0.6687], ["Te", "2c", 0, 0, 0.5], ["S", "4i", 0.3311, 0, 0.1645]], "relaxed_in": "r²SCAN", "starting_structure": "a calculated one from the Alexandria database"}, "ground_state": {"method": "r²SCAN", "program": "dft", "energy_above_hull_meV_per_atom": 50, "magnetic_order": "none"}, "notes_on_the_results": {"notes": ["The free electrons' plasma energy is 3.77 eV (4.2 at 30° from a, 4.0 along b and 3.0 at 16° from c). The plasmon is given for light polarised in the direction in which the crystal conducts best. That polarisation's ε₁ first rises through zero at 1.44 eV, but with an ε₂ of 3.3 that is too damped to count as a plasmon. With such a loss a zero counts only if its width is under a fifth of its energy, and this one's width is 0.35 eV. The lowest zero that is sharp, or has little loss, is the plasmon at 18.04 eV.", "Up to 8 eV, the mean ε₂ of the transitions between bands has a local peak of 9.3 at 5.2 eV. For light polarised in the direction in which the crystal conducts best, the ε₂ of the transitions between bands is already over 1 at 0.3 eV, the lowest energy that is looked at, so no onset is given. A clear window, in which it stays under 1 just above the plasmon, is looked for only where the plasmon lies under 5 eV.", "At 633 nm, depending on the polarisation, the reflectance runs from 23 to 32%, a contrast of 9 points.", "Between 0.5 and 5 eV, a small sphere of it in water absorbs with its most prominent peak at 1.32 eV, where its cross-section for each volume is 38 μm² per μm³ and ε is −3.3 + 2.7i for the polarisation that absorbs most. The sphere's plasmon needs ε₁ near −3.5 and a small ε₂.", "From 5.67 eV to 6.74 eV, ε₁ is negative for one polarisation and positive for another, and that is the widest of several such stretches. But to count as hyperbolic it has to be larger in size than ε₂ in both, and no such range is 0.05 eV wide. Within that stretch it comes nearest at 6.36 eV, where ε is −0.88 + 6.0i at 48° from a and 0.76 + 6.2i at 34° from c."]}, "run_times": {"this_property": ["r²SCAN single point with independent-particle optics (12 atoms, 288 k-points, 144-point k-mesh for the optics, 154 bands, k·p interpolation between the k-points): 48 s on 16 vCPUs (AMD EPYC)."]}}